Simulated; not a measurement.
{"formula": "LaRhPd", "space_group": "Imma", "property": "surface energy and work function", "of": {"face": "(0 1 1)", "termination": "half a plane of Rh, with La at 0.55 Å beneath it as cut"}, "method": {"name": "r²SCAN on a slab", "program": "dft"}, "notes": ["The cut leaves half of one plane on each side, and a face that ends in a whole plane can have very different values.", "The cut breaks 19.5 La–Rh (3.19 to 3.20 Å), 15.6 La–Pd (3.21 Å), 11.7 La–La (3.31 to 3.38 Å), 7.8 Rh–Pd (2.73 Å) and 3.9 Rh–Rh (2.75 Å) bonds per nm², for the two new faces together.", "The slab is bare and stoichiometric. A learned potential (PET-OMat) chose its cut and starting positions, from which r²SCAN relaxed it."], "caution": "Some of these results are doubtful; see the notes after them.", "values": {"surface_energy_J_per_m2": null, "work_function_eV": null}, "structure": {"cell": {"a": 5.411, "b": 5.498, "c": 7.743}, "sites": [["La", "4e", 0, 0.25, 0.6274], ["Rh", "4a", 0, 0, 0], ["Pd", "4c", 0.25, 0.25, 0.25]], "relaxed_in": "r²SCAN", "starting_structure": "a calculated one from the Alexandria database", "slab": {"atoms": 36, "thickness_A": 13.4, "surface_cell": {"a": 5.46, "b": 9.4, "gamma": 89.3}}}, "ground_state": {"method": "r²SCAN", "program": "dft", "energy_above_hull_meV_per_atom": 36, "magnetic_order": "none"}, "notes_on_the_results": {"notes": ["More than 3.5 Å below the face, neighbouring atoms move 0.6 Å against each other as the slab relaxes, so it may no longer be a piece of this crystal. So its figures are unreliable, and none is given as a value."], "on_the_method": {"known_error": "None applies, since it gives no value."}}, "run_times": {"this_property": ["The learned potential PET-OMat, first guess at the structure, which DFT may not use (6 atoms): 5 s on 4 vCPUs (AMD EPYC).", "The learned potential PET-OMat, screening and relaxations of candidate slabs, 4 runs (at most 112 atoms): from 72 s (1 face) to 4.4 min (12 faces) on 16 vCPUs, summing to 8.6 min.", "r²SCAN relaxation in a fixed cell, 7 runs (cell with vacuum): from 36 s (18 atoms, 49 k-points, 6 steps) to 3.0 min (48 atoms, 28 k-points, 12 steps) on 16 vCPUs, summing to 9.6 min.", "r²SCAN single point, 11 runs: from 35 s (24 atoms, 100 k-points, cell with vacuum) to 3.2 min (12 atoms, 900 k-points) on 16 vCPUs, summing to 13 min.", "r²SCAN single point, 3 runs (6 atoms): from 26 s (1,500 k-points) to 53 s (1,700 k-points) on 4 vCPUs (AMD EPYC), summing to 2.1 min.", "Together these used 8.5 vCPU-hours.", "These runs were for 7 cuts of its faces together."]}}